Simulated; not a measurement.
{"formula": "BaSb2F12", "space_group": "P-1", "property": "electric field gradients and quadrupole couplings", "method": {"name": "r²SCAN+rVV10", "program": "dft", "known_error": "In our tests on 74 crystals, 83 quadrupole couplings of various elements lay typically 10% from the measured ones, and within 25% four times in five, though small ones can be far off."}, "notes": ["The gradients are for atoms at rest. Vzz is the tensor's principal value of largest size. A coupling is the size of eQVzz/h, for the isotope's tabulated quadrupole moment Q (Stone, IAEA, INDC(NDS)-0833, 2021). A site's number counts its element's sites in the structure's order.", "Spin–orbit coupling is left out, which can move the gradients at and beside Sb. In our tests it moved some heavy elements' by next to nothing, and Bi's in Bi₂Se₃ by over half.", "The remaining notes are on the crystal's structure and ground state.", "The gap of a halide in r²SCAN+rVV10 is typically 25 to 35% too narrow, by our tests."], "caution": "Some of these results are doubtful; see the notes after them.", "structure": {"cell": {"a": 4.916, "b": 4.924, "c": 8.863, "alpha": 101.95, "beta": 91.98, "gamma": 96.94}, "sites": [["Ba", "1a", 0, 0, 0], ["Sb", "2i", 0.4023, 0.3105, 0.7181], ["F", "2i", 0.1254, 0.4638, 0.8501], ["F", "2i", 0.1724, 0.9657, 0.7027], ["F", "2i", 0.2405, 0.4017, 0.547], ["F", "2i", 0.3116, 0.8524, 0.3812], ["F", "2i", 0.3781, 0.336, 0.2176], ["F", "2i", 0.4593, 0.7797, 0.092]], "relaxed_in": "r²SCAN+rVV10", "starting_structure": "a calculated one from the Materials Project"}, "values": {"sites": {"Ba": {"Vzz_1e21_V_per_m2": -3.7, "asymmetry": 0.79, "isotope": "137Ba", "quadrupole_coupling_size_MHz": 21.1, "highest_NQR_line_MHz": 11.6}, "Sb": {"Vzz_1e21_V_per_m2": 2.92, "asymmetry": 0.87, "Vzz_axis": "at 72° to its shortest bond (to F)", "isotope": "121Sb", "quadrupole_coupling_size_MHz": 38.3, "highest_NQR_line_MHz": 10.4}, "F1": {"Vzz_1e21_V_per_m2": 13.7, "asymmetry": 0.26}, "F2": {"Vzz_1e21_V_per_m2": 15.2, "asymmetry": 0.16}, "F3": {"Vzz_1e21_V_per_m2": 18.1, "asymmetry": 0.01}, "F4": {"Vzz_1e21_V_per_m2": 17.0, "asymmetry": 0.05}, "F5": {"Vzz_1e21_V_per_m2": 15.8, "asymmetry": 0.05}, "F6": {"Vzz_1e21_V_per_m2": 13.2, "asymmetry": 0.26}}}, "ground_state": {"method": "r²SCAN+rVV10", "program": "dft", "energy_above_hull_meV_per_atom": 0, "magnetic_order": "none"}, "notes_on_the_results": {"notes": ["By Löwdin's projections, Sb's p orbital along the axis of Vzz holds 0.49 electrons, and the two across it 0.49 each on average. These counts move charge from anions to cations, so they compare only between sites with like neighbours, and to about 0.03 electron. So small an imbalance says little about the gradient.", "Where the asymmetry is near 1, Vzz's sign and axis say little.", "The remaining notes are on the crystal's structure and ground state.", "The crystal's relaxation began in space group P1 with 15 atoms in the primitive cell, and ended within 0.03 Å of the higher symmetry of space group P-1."]}, "run_times": {"this_property": ["r²SCAN+rVV10 single point with electric field gradients (15 atoms, 192 k-points): 24 s on 16 vCPUs (Intel Xeon).", "r²SCAN+rVV10 single point (15 atoms, 192 k-points): 21 s on 16 vCPUs (Intel Xeon).", "Together these used 12 vCPU-minutes."]}}